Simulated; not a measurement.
{"formula": "CaCu5", "space_group": "P6/mmm", "property": "surface energy and work function", "of": {"face": "(1 0 -1 1)", "terminations": ["Cu, with Cu at 0.49 Å and Cu at 0.98 Å beneath it as cut", "CaCu2, with Cu at 0.98 Å beneath it as cut"]}, "method": {"name": "r²SCAN on a slab", "program": "dft", "known_error": "In our r²SCAN tests, work functions were 0.2 eV too low on average and up to 0.7 (37 faces of 16 crystals), and five elements' mean surface energies within 21% of measurement; compounds' are untested."}, "notes": ["The surface stress is rough: in our test on one face of a metal, it went from 0.8 to 1.9 N/m with the mesh and the thickness.", "The cut breaks 30.0 Ca–Cu (2.92 to 3.22 Å) and 30.0 Cu–Cu (2.47 to 2.92 Å) bonds per nm², for the two new faces together.", "The slab's two sides differ, so its energy and stress are their means, and any pair of numbers is in the order of the terminations.", "The slab is bare and stoichiometric. A learned potential (PET-OMat) chose its cut and starting positions, from which r²SCAN relaxed it, with its middle held. A reconstruction may have been missed, and no other thickness was tried."], "structure": {"cell": {"a": 5.06, "c": 3.989}, "sites": [["Ca", "1a", 0, 0, 0], ["Cu", "2c", "1/3", "2/3", 0], ["Cu", "3g", 0.5, 0, 0.5]], "relaxed_in": "r²SCAN", "starting_structure": "a calculated one from the Materials Project", "slab": {"atoms": 30, "thickness_A": 14.7, "surface_cell": {"a": 5.06, "b": 6.44, "gamma": 66.9}}}, "values": {"mean_surface_energy_J_per_m2": 1.42, "work_function_eV": [4.24, 3.15], "mean_tensile_surface_stress_averaged_over_directions_N_per_m": 1.3, "outer_atoms_move_out_from_slab_middle_A": [{"Cu": -0.1}, {"Ca": -0.01, "Cu": -0.15}]}, "ground_state": {"method": "r²SCAN", "program": "dft", "energy_above_hull_meV_per_atom": 0, "magnetic_order": "none"}, "notes_on_the_results": {"notes": ["Another cut of this face gives 1.42 J/m², as the mean of its two sides.", "Another cut of this face gives 1.46 J/m²."]}, "run_times": {"this_property": ["The learned potential PET-OMat, first guess at the structure, which DFT may not use (6 atoms): 9 s on 4 vCPUs (Intel Xeon).", "The learned potential PET-OMat, screening and relaxations of candidate slabs, 3 runs (at most 112 atoms): from 47 s (1 face) to 3.7 min (12 faces) on 16 vCPUs (AMD EPYC), summing to 5.5 min.", "r²SCAN relaxation in a fixed cell, 5 runs (cell with vacuum, 4 steps): from 20 s (24 atoms, 64 k-points) to 4.2 min (60 atoms, 24 k-points) on 16 vCPUs (AMD EPYC), summing to 8.8 min.", "r²SCAN single point, 6 runs: from 17 s (24 atoms, 121 k-points, cell with vacuum) to 4.8 min (60 atoms, 54 k-points, cell with vacuum) on 16 vCPUs (AMD EPYC), summing to 11 min.", "r²SCAN single point, 3 runs (6 atoms): from 14 s (2,057 k-points) to 46 s (2,310 k-points) on 4 vCPUs (AMD EPYC), summing to 91 s.", "Together these used 6.8 vCPU-hours.", "These runs were for 5 cuts of its faces together."]}}